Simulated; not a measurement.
{"formula": "FrNiCl3", "space_group": "P6_3/mmc", "property": "altermagnetism and spin splitting", "method": {"name": "r²SCAN+U+rVV10 (U = 2.4 eV on Ni)", "program": "dft", "known_error": "Its classing of a given order agreed with a second analysis for all 137 antiferromagnets in our tests, so it is as sure as the calculated order and structure."}, "notes": ["These values belong to the calculated collinear order, which may well not be the real one, and another order would have others.", "The values leave out spin–orbit coupling.", "The remaining notes are on the crystal's structure and ground state.", "Nearly all the compounds of Fr from which the hull is built are copies of like elements' compounds, so a missing competing phase is likelier than usual.", "In our tests on five chlorides and bromides, the gap in r²SCAN with a U was up to 1.5 eV too narrow.", "r²SCAN+U+rVV10 can choose the wrong magnetic order, or give one to a crystal that really has none."], "caution": "Some of these results are doubtful; see the notes after them.", "structure": {"cell": {"a": 7.231, "c": 5.932}, "sites": [["Fr", "2c", "1/3", "2/3", 0.25], ["Ni", "2a", 0, 0, 0], ["Cl", "6h", 0.8476, 0.6952, 0.25]], "relaxed_in": "r²SCAN+U+rVV10 (U = 2.4 eV on Ni)", "starting_structure": "a guess, made by putting other elements into another crystal's structure, with its cell estimated from like compounds, by learned potentials and a fit to DFT's volumes"}, "values": {"is_altermagnet": false, "largest_spin_moment_within_a_sphere_μB": 1.67, "best_other_order_less_best_altermagnet_meV_per_magnetic_atom": -0.2}, "ground_state": {"method": "r²SCAN+U+rVV10", "program": "dft", "energy_above_hull_meV_per_atom": 0, "magnetic_order": "antiferromagnetic"}, "notes_on_the_results": {"notes": ["In the calculated order, spins are opposed in all of the Ni–Ni pairs at 2.97 Å. The real crystal's pattern can be another.", "It isn't an altermagnet, since a translation takes one spin's atoms to the other's, which makes the two spins' bands the same at every k-point. Of the orders that were searched, the best altermagnet lies within 0.5 meV per Ni of it, which is too close to rank. That compares the best order of each sort on the structure and k-points of the search's rougher runs, and so leaves out what each gains by relaxing. The two oppose about the same shares of the near pairs of spins, so a list of orders by those shares may show them as one."]}}